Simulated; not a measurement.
{"formula": "Ca3YTi4O12", "space_group": "Pm", "property": "plasma frequency and Fermi velocity", "method": {"name": "r²SCAN+U (U = 1.4 eV on Ti)", "program": "The DFT code and BoltzTraP2 26.3.1", "known_error": "In our tests on 28 metals, its plasma frequencies missed the measured ones by 13% in the median and were mostly too high, most of all in the magnets Fe and FeSn, at 1.7 and 2.6 times the measured."}, "notes": ["BoltzTraP2 interpolated the bands from 260 irreducible k-points. The sums over the Fermi surface are at 300 K, without spin–orbit coupling. The plasma frequency is Drude's, unscreened. All electrons are taken to have one mean free path λ, which isn't calculated. Correlations that make electrons heavier are left out.", "These figures depend on the U, and this method can leave a real Mott insulator metallic.", "These are the figures of the magnetic order that is given, and can change much with that order.", "The remaining notes are on the crystal's structure and ground state.", "r²SCAN+U can choose the wrong magnetic order, or give one to a crystal that really has none."], "caution": "The crystal's structure or ground state is in some doubt; see the notes after the results.", "structure": {"cell": {"a": 5.355, "b": 7.646, "c": 5.491, "beta": 90.19}, "sites": [["Ca", "1a", 0, 0, 0], ["Ca", "1a", 0.4802, 0, 0.4961], ["Ca", "1b", 0.5026, 0.5, 0.594], ["Y", "1b", 0.9799, 0.5, 0.1052], ["Ti", "2c", 0.4889, 0.2482, 0.0439], ["Ti", "2c", 0.9935, 0.2482, 0.5486], ["O", "1a", 0.5705, 0, 0.0679], ["O", "1a", 0.9079, 0, 0.5687], ["O", "1b", 0.0754, 0.5, 0.5177], ["O", "1b", 0.395, 0.5, 0.021], ["O", "2c", 0.1936, 0.2122, 0.249], ["O", "2c", 0.2898, 0.207, 0.7494], ["O", "2c", 0.7024, 0.2994, 0.3321], ["O", "2c", 0.7929, 0.3001, 0.8442]], "relaxed_in": "r²SCAN+U (U = 1.4 eV on Ti)", "starting_structure": "a calculated one from the Materials Project"}, "values": {"plasma_frequency_eV": 1.83, "rms_fermi_velocity_1e5_m_per_s": 3.03, "resistivity_times_mean_free_path_1e-16_ohm_m2": 44.8, "lowest_plasma_frequency_eV": 1.69, "highest_plasma_frequency_eV": 1.95, "resistivity_times_mean_free_path_along_best_axis_1e-16_ohm_m2": 40.4, "resistivity_times_mean_free_path_along_worst_axis_1e-16_ohm_m2": 51.2, "spin_polarisation_of_current_percent": 100}, "ground_state": {"method": "r²SCAN+U", "program": "dft", "energy_above_hull_meV_per_atom": 0, "magnetic_order": "ferromagnetic"}, "notes_on_the_results": {"notes": ["The plasma frequency is 1.95 eV along b, 1.85 at 8° from c and 1.69 at 8° from the normal to the bc plane, with a root mean square of 1.83.", "The resistivity times λ is 40.4 × 10⁻¹⁶ Ω m² along b, 44.2 at 5° from c and 51.2 at 5° from the normal to the bc plane, with a harmonic mean of 44.8.", "The mean plasma frequency is 1.83 eV for the majority spin and 0.01 eV for the minority spin, which add in squares. In these sums the two spins have 0.16 and 0.00 states per eV and atom. With one relaxation time, the current's spin polarisation is 100%, in favour of the majority spin.", "The remaining notes are on the crystal's structure and ground state.", "The ground state's Fermi level lies about 0.6 eV above a gap of about 2.9 eV, with 1 electron between them for every 20 atoms.", "The crystal comes out as a metal with its U, which suits insulators: a U favours moments, and an order of charges or orbitals that would open a gap can be missed."]}, "run_times": {"this_property": ["r²SCAN+U single point with band energies, 3 runs (20 atoms, 480 k-points, spin-polarised): from 1.7 min (bands at 108 k-points) to 2.5 min (bands at 320 k-points) on 16 vCPUs (AMD EPYC), summing to 6.3 min.", "BoltzTraP2, band interpolation and Boltzmann transport, 2 runs (20 atoms, 10 bands): 2 s (108 irreducible k-points) and 3 s (260 irreducible k-points) on 4 vCPUs (AMD EPYC).", "Together these used 1.7 vCPU-hours."]}}